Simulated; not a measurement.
{"formula": "VOF", "space_group": "P2_1/c", "property": "magnetic ground state among collinear orders", "method": {"name": "r²SCAN+U (U = 1 eV on V)", "program": "dft", "known_error": "On oxides and halides with a U in our tests, it told rightly whether a magnet has a net moment or is an antiferromagnet in 158 of 184, missed measured ordered moments by 0.3 μB on average, and gave an order to 10 of 11 that really have none. Its competing phases and elements may have used any of our builds. Put on one zero, their energies agreed within 0.13 meV per atom in nine of ten, but about one magnetic run in fifty ended in another state."}, "notes": ["The moments are spins alone, and a site's is that within a sphere whose radius is about 0.4 of its atom's shortest bond.", "In our tests on oxides, the gap in r²SCAN with a U missed measured ones by 0.5 eV on average, and was about as often too wide as too narrow."], "caution": "Some of these results are doubtful; see the notes after them.", "values": {"magnetic_order": "antiferromagnetic", "kind_of_order_is_decided_in_this_method": true, "net_moment_μB_per_formula_unit": 0.0, "site_moments_μB": {"V": [1.56, -1.56]}, "list_of_orders": [{"order": "the ground state's order (spins opposed in all of the V–V pairs at 3.13 Å, all at 3.17 Å, none at 3.31 Å, all at 3.36 Å, none at 3.72 Å and all at 4.02 Å)", "energy_meV_per_magnetic_atom": -8.8}, {"order": "spins opposed in all of the V–V pairs at 3.13 Å, all at 3.17 Å, none at 3.31 Å, none at 3.36 Å, none at 3.72 Å and none at 4.02 Å", "energy_meV_per_magnetic_atom": -8.5}, {"order": "spins opposed in all of the V–V pairs at 3.13 Å, none at 3.17 Å, all at 3.31 Å, all at 3.36 Å, all at 3.72 Å and none at 4.02 Å", "energy_meV_per_magnetic_atom": -7.3}, {"order": "spins opposed in all of the V–V pairs at 3.13 Å, none at 3.17 Å, all at 3.31 Å, none at 3.36 Å, all at 3.72 Å and all at 4.02 Å", "energy_meV_per_magnetic_atom": -7.3}, {"order": "parallel spins", "energy_meV_per_magnetic_atom": 0}]}, "structure": {"cell": {"a": 5.058, "b": 4.881, "c": 5.046, "beta": 101.95}, "sites": [["V", "4e", 0.1953, 0.0327, 0.2941], ["O", "4e", 0.0439, 0.7472, 0.5097], ["F", "4e", 0.4524, 0.2015, 0.6342]], "relaxed_in": "r²SCAN+U (U = 1 eV on V)", "starting_structure": "a calculated one from the Alexandria database"}, "ground_state": {"method": "r²SCAN+U", "program": "dft", "energy_above_hull_meV_per_atom": 15}, "notes_on_the_results": {"notes": ["By their coarse meshes of k-points, the list's energies can be several meV off.", "The crystal lies 15 meV per atom above another structure of this formula, one from our own calculations in space group Pmn2_1.", "Spins are opposed in all of the V–V pairs at 3.11 Å and in all at 3.17 Å. The spins form alternating (100) layers, 1.9 to 3.0 Å apart. The pairs that F bridges at over 140° are V–F–V at 4.03 Å (147°), all opposed.", "This is the lowest state found from 14 collinear starts. The list's distances and energies, per V, are from rougher runs with fewer k-points, on the structure relaxed from parallel spins. With the two compared states relaxed and with the full k-points, this state lies 11.4 meV per V below parallel spins. The list leaves out further states, from −2.5 up.", "The electrons with a U may settle in several states, and this is the lowest that a search found in this cell."]}}